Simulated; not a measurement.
{"formula": "Mg2Zn3SeS4", "space_group": "I-4m2", "property": "point defect", "of": {"defect": "Co on Mg's site"}, "method": {"name": "HSE06 supercell at one k-point, with the atoms held where r²SCAN left them after a search in PBEsol, and corrected for its size", "program": "VASP 6.6.1, with our DFT code for the band gap and the permittivities, and pydefect 0.10.1 for the correction", "known_error": "Twelve levels of V to Ni in five semiconductors, none an oxide or halide, lay 0.2 eV too near the valence band on average and up to 0.75."}, "notes": ["Charges from +3 to −3 were calculated, in a supercell of 90 atoms whose images lie 11.7 Å apart. There, at one mean-value k-point, away from Γ, VASP relaxed 36 defect structures with PBEsol, and then, with r²SCAN, the best at each charge that the defect held. A relaxation stops, often at its first step in the second functional, once it is predicted to gain under 4 meV more in the first or 8 meV in the second, and that gain is counted. One that runs out of steps may have up to 50 meV left. The size correction (after Kumagai and Oba) uses a static permittivity of 7.5 to 7.9 by axis.", "VASP then ran HSE06 on five of the defect's structures and on the perfect cell, with the atoms held. Those are the states that were stable in r²SCAN or might become so, with any other spin that lay lowest in PBEsol but that neither of the two could hold, and the hybrid hasn't tested any other charge. The valence-band top is the perfect cell's highest level, moved by r²SCAN's step from its k-point to the true top, and the gap of 3.5 eV is HSE06's by our DFT code.", "Where Co has a partly filled d or f shell, its levels are less sure, since its structures and spins come from semilocal functionals, and a hybrid too can misplace such a shell.", "Only the nearest neighbours are listed, so longer bonds may be left out.", "The remaining notes are on the crystal's structure and ground state.", "The gap in r²SCAN is typically 20 to 30% too narrow, by our tests."], "caution": "Some of these results are doubtful; see the notes after them.", "values": {"host_band_gap_eV": 3.53, "stable_charges": [0, -1], "transition_levels": [{"charges": "0/-1", "above_valence_band_eV": 3.23, "below_conduction_band_eV": 0.3}]}, "structure": {"cell": {"a": 3.917, "c": 27.898}, "sites": [["Mg", "4e", 0, 0, 0.1925], ["Zn", "2a", 0, 0, 0], ["Zn", "4e", 0, 0, 0.4066], ["Se", "2c", 0, 0.5, 0.25], ["S", "4f", 0, 0.5, 0.0467], ["S", "4f", 0, 0.5, 0.6403]], "relaxed_in": "r²SCAN", "starting_structure": "a calculated one, made by putting other elements into a structure from the Materials Project or the Crystallography Open Database and relaxing it with the learned potential PET-OMat"}, "ground_state": {"method": "r²SCAN", "program": "our DFT code", "energy_above_hull_meV_per_atom": 41, "magnetic_order": "none"}, "notes_on_the_results": {"notes": ["As the Fermi level rises through the gap, the defect's charge goes from 0 to −1. (0/−1) lies 3.23 eV above the valence-band top and 0.30 eV below the conduction-band bottom. No positive state was found to be stable in the gap (though the crossing (+1/0) lies only 0.22 eV inside the valence band).", "Counting from the valence-band top, the study from r²SCAN's energies, in the same gap, has (+1/0) at 0.42 eV; (0/−1) at 3.04 eV.", "At a charge of 0, with three unpaired electrons and 94% of the atoms' spin on one Co, it has 2 S at 2.32 Å and 2 Se at 2.45 Å, where Mg had 2 S at 2.44 Å and 2 Se at 2.53 Å. At a charge of −1, with two unpaired electrons and 99% of the atoms' spin on one Co, it has 2 S at 2.31 Å and 2 Se at 2.45 to 2.51 Å, where Mg had 2 S at 2.44 Å and 2 Se at 2.53 Å.", "In HSE06 some of the charge is in a band at a charge of +3 and −3, so those are left out.", "HSE06 often makes so wide a gap too narrow, by a few tenths of an eV or, in the widest, by over 2 eV, so levels may lie further from one edge or both than is given, and one just inside the true gap may be missed."]}, "run_times": {"this_property": ["Our DFT code, r²SCAN single point (10 atoms, 49 k-points): 7 s on 4 vCPUs (AMD EPYC).", "Our DFT code, HSE06 single point with band energies (10 atoms, 49 k-points, bands at 2 k-points): 62 s on 16 vCPUs (AMD EPYC).", "Our DFT code, r²SCAN single point with band energies (10 atoms, 144 k-points, bands at 4 k-points): 10 s on 4 vCPUs (AMD EPYC).", "Our DFT code, r²SCAN DFPT Γ-point phonons, permittivity and Born charges with their ground state (10 atoms, 81 k-points, further k-points of its own for the field's response): 51 s on 4 vCPUs (AMD EPYC 9R45).", "pydefect, finite-size charge corrections, 47 runs: 2 to 4 s each on 4 vCPUs (AMD EPYC), summing to 2.0 min.", "Its runs, timed or not, include those on the perfect crystal, and the semilocal search for the defect's structures."]}}